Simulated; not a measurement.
{"formula": "Sc2AgZn2", "space_group": "P4/mbm", "property": "plasma frequency and Fermi velocity", "method": {"name": "r²SCAN", "program": "The DFT code and BoltzTraP2 26.3.1", "known_error": "In our tests on 28 metals, its plasma frequencies missed the measured ones by 13% in the median and were mostly too high, most of all in the magnets Fe and FeSn, at 1.7 and 2.6 times the measured."}, "notes": ["BoltzTraP2 interpolated the bands from 700 irreducible k-points. The sums over the Fermi surface are at 300 K, without spin–orbit coupling. The plasma frequency is Drude's, unscreened. All electrons are taken to have one mean free path λ, which isn't calculated. Correlations that make electrons heavier are left out."], "structure": {"cell": {"a": 7.049, "c": 3.724}, "sites": [["Sc", "4g", 0.1686, 0.6686, 0], ["Ag", "2b", 0, 0, 0.5], ["Zn", "4h", 0.3711, 0.8711, 0.5]], "relaxed_in": "r²SCAN", "starting_structure": "a calculated one from the Alexandria database"}, "values": {"plasma_frequency_eV": 4.13, "rms_fermi_velocity_1e5_m_per_s": 3.96, "resistivity_times_mean_free_path_1e-16_ohm_m2": 12.0, "lowest_plasma_frequency_eV": 3.32, "highest_plasma_frequency_eV": 5.39, "resistivity_times_mean_free_path_along_best_axis_1e-16_ohm_m2": 6.57, "resistivity_times_mean_free_path_along_worst_axis_1e-16_ohm_m2": 20.5}, "ground_state": {"method": "r²SCAN", "program": "dft", "energy_above_hull_meV_per_atom": 68, "magnetic_order": "none"}, "notes_on_the_results": {"notes": ["The plasma frequency is 3.32 eV in the ab plane and 5.39 along c, with a root mean square of 4.13. On their own k-mesh, these sums have 0.77 states per eV and atom at the Fermi level.", "The resistivity times λ is 20.5 × 10⁻¹⁶ Ω m² in the ab plane and 6.57 along c, with a harmonic mean of 12.0."]}, "run_times": {"this_property": ["r²SCAN single point with band energies (10 atoms, 224 k-points, bands at 54 k-points): 16 s on 4 vCPUs (AMD EPYC).", "r²SCAN single point with band energies, 6 runs (10 atoms, 224 k-points): from 9 s (bands at 120 k-points) to 17 s (bands at 700 k-points) on 16 vCPUs (AMD EPYC), summing to 76 s.", "BoltzTraP2, band interpolation and Boltzmann transport, 4 runs (10 atoms, 7 bands): from 5 s (54 irreducible k-points) to 11 s (700 irreducible k-points) on 4 vCPUs (AMD EPYC), summing to 29 s.", "Together these used 23 vCPU-minutes."]}}